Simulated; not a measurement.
{"formula": "KLiZrTe3", "space_group": "P2_1/m", "property": "orbital make-up of the electronic states", "method": {"name": "r²SCAN+rVV10, with Löwdin's projections of the states", "program": "our DFT code", "known_error": "In our tests on 61 crystals, our DFT code and VASP agreed within 0.05 eV on a centre and 1 point on a share nine times in ten, but another choice of orbitals often changes a share by 10 to 60% of itself, and typically moves a centre by 0.1 eV, or by 0.3 for an early metal's d and 0.7 for a metal's p."}, "notes": ["Our DFT code projects the states on free atoms' orbitals, made orthogonal by Löwdin's method, and our own script averages over energy, so counts and shares are approximate.", "A shell's centre is the mean energy of the middle 80% of its filled states, over all its element's atoms, and its marks are the means around their 10% and 90% points. Its count includes its share of the bonds, so a formally empty shell has one too.", "Energies are from the valence-band top, and states are counted down to −17 eV. A shell may have gaps between its marks, so its centre is a mean and needn't be a level. Weight in a distant band can pull a mark far out, and the centre too.", "The shares of the highest filled and the lowest empty state are means over any states that are degenerate with them. Those within 0.3 eV can differ, since a flatter band nearby can outweigh that state.", "The rest of the states lies in shells that aren't named, such as most elements' outer s, or in no orbital, as between the atoms. Most metals' empty p shells aren't projected on, so their neighbours' counts and shares take in part of that weight.", "These states are calculated without spin–orbit coupling, which would split Te 5p.", "The remaining notes are on the crystal's structure and ground state.", "Without spin–orbit coupling, a narrow gap in r²SCAN+rVV10 of a compound of Sb, Te, Hg or Tl can be too wide as well as too narrow.", "With spin–orbit coupling a gap in r²SCAN+rVV10 is usually too narrow, so it needn't be nearer the real one than the gap without."], "values": {"filled_shells": {"K 3p": {"electrons_per_atom": 6.0, "centre_eV": -14.11, "lower_mark_eV": -14.2, "upper_mark_eV": -14.1}, "Zr 4d": {"electrons_per_atom": 2.7, "centre_eV": null, "lower_mark_eV": null, "upper_mark_eV": -1.2}, "Te 5s": {"electrons_per_atom": 1.8, "centre_eV": -10.5, "lower_mark_eV": -11.0, "upper_mark_eV": -9.3}, "Te 5p": {"electrons_per_atom": 4.8, "centre_eV": -2.05, "lower_mark_eV": -3.5, "upper_mark_eV": -0.8}}, "shares_within_0.3_eV_of_the_valence_band_top_percent": {"Te 5p": 91, "Zr 4d": 5, "the rest": 3}, "shares_within_0.3_eV_of_the_conduction_band_bottom_percent": {"Zr 4d": 79, "Te 5p": 12, "Te 5s": 1, "the rest": 8}, "shares_of_the_highest_filled_state_percent": {"Te 5p": 94, "Zr 4d": 5, "the rest": 1}, "shares_of_the_lowest_empty_state_percent": {"Zr 4d": 77, "Te 5p": 10, "Te 5s": 1, "the rest": 12}}, "structure": {"cell": {"a": 9.189, "b": 4.243, "c": 10.136, "beta": 107.98}, "sites": [["K", "2e", 0.2171, 0.25, 0.2621], ["Li", "2e", 0.0777, 0.25, 0.6004], ["Zr", "2e", 0.6824, 0.25, 0.1597], ["Te", "2e", 0.114, 0.25, 0.8761], ["Te", "2e", 0.5442, 0.25, 0.8508], ["Te", "2e", 0.7644, 0.25, 0.4523]], "relaxed_in": "r²SCAN+rVV10", "starting_structure": "a calculated one from the Alexandria database"}, "ground_state": {"method": "r²SCAN+rVV10", "program": "our DFT code", "energy_above_hull_meV_per_atom": 1, "magnetic_order": "none"}, "notes_on_the_results": {"notes": ["Part of Zr 4d lies far down, among the s bands, which pull its lower mark down to −6.9 eV, and can pull its centre too, which comes out at −2.52 eV, so neither is given as a value.", "The highest energy at which K 3p holds most of the states is −14.02 eV, and the next band begins 2.45 eV above that."]}, "run_times": {"this_property": ["Our DFT code, r²SCAN+rVV10 single point with density of states (12 atoms, 84 k-points, 546-point k-mesh for the density of states): 64 s on 16 vCPUs (Intel Xeon)."]}}